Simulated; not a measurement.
{"formula": "CuGaSe2", "space_group": "P3m1", "property": "Seebeck coefficient against doping and temperature", "of": {"carriers": "holes"}, "method": {"name": "Boltzmann equation at a constant relaxation time, on r²SCAN's bands with spin–orbit coupling", "program": "The DFT code and BoltzTraP2 26.3.1", "known_error": "In our tests on six undoped semimetals at 300 K, it had the wrong sign in four, and missed the measured coefficients by 9 to 177 μV/K. In later tests with the DFT code on ScAs and WSi₂, whose bands overlap by over 1 eV, it had the right signs, and missed their small coefficients by up to 7 μV/K. Our only test on a doped crystal whose bands overlap by over 0.1 eV in r²SCAN was Cu₃SbSe₄, which is really a semiconductor, and there it missed measured coefficients by up to 340 μV/K."}, "notes": ["BoltzTraP2 interpolated the bands from 723 k-points that symmetry leaves distinct, and misses further points near the edges by about 1 meV.", "Each mass is that of one parabolic band with as many holes and the same conductivity or Seebeck coefficient. Those are of the holes alone, and count the undoped crystal's own among them.", "The values without an axis are for grains of all orientations side by side.", "While one sign of carrier conducts, the coefficient depends on how the relaxation time changes with energy, and not on its length. The second set of values has scattering in proportion to the density of states, which in doped crystals missed measurements by more, nearly always falling short, and sometimes had the wrong sign. Among undoped semimetals it had the measured sign in CoSi, NbP, NbAs, TaAs and ScAs, but on r²SCAN's bands not in Fe₂VAl.", "Doping only moves the Fermi level in the static crystal's bands, which is crude at 10²¹ per cm³. Phonon drag and polarons are left out, and whether the crystal can be so doped or so heated isn't calculated.", "The remaining notes are on the crystal's structure and ground state.", "r²SCAN puts Cu's and Ag's filled d levels too high, so such a compound's gap is typically 0.6 to 1.1 eV too narrow, and can close."], "caution": "Some of these results are doubtful; see the notes after them.", "structure": {"cell": {"a": 3.965, "c": 6.497}, "sites": [["Cu", "1a", 0, 0, 0], ["Ga", "1b", "1/3", "2/3", 0.4552], ["Se", "1a", 0, 0, 0.621], ["Se", "1b", "1/3", "2/3", 0.0953]], "relaxed_in": "r²SCAN", "starting_structure": "a calculated one from the Alexandria database"}, "values": {"net_doping_per_cm3": [1e+18, 1e+19, 1e+20, 1e+21], "seebeck_coefficient_microvolt_per_K": {"300 K": [-29, -28, -14, 42], "600 K": [-22, -21, -11, 61], "900 K": [-29, -28, -17, 61]}, "seebeck_coefficient_with_scattering_by_density_of_states_microvolt_per_K": {"300 K": [-65, -64, -52, 46], "600 K": [-85, -85, -79, 33], "900 K": [-68, -68, -66, 8]}, "seebeck_coefficient_by_axis_microvolt_per_K": {"a": {"300 K": [-21, -20, -7, 45], "600 K": [-10, -9, 2, 67], "900 K": [-18, -16, -5, 69]}, "c": {"300 K": [-61, -60, -44, 24], "600 K": [-66, -65, -60, 27], "900 K": [-70, -70, -66, 12]}}, "conductivity_over_relaxation_time_1e18_per_ohm_m_s": {"300 K": [20, 19, 18, 30], "600 K": [25, 25, 24, 33], "900 K": [31, 31, 31, 37]}, "conductivity_over_relaxation_time_by_axis_1e18_per_ohm_m_s": {"a": {"300 K": [23, 23, 22, 40], "600 K": [30, 30, 29, 43], "900 K": [37, 37, 37, 48]}, "c": {"300 K": [12, 12, 10, 11], "600 K": [16, 16, 15, 13], "900 K": [20, 20, 19, 16]}}, "undoped_seebeck_coefficient_microvolt_per_K": {"300 K": -29, "600 K": -22, "900 K": -29}, "undoped_seebeck_coefficient_with_scattering_by_density_of_states_microvolt_per_K": {"300 K": -65, "600 K": -85, "900 K": -68}, "undoped_seebeck_coefficient_by_axis_microvolt_per_K": {"a": {"300 K": -21, "600 K": -10, "900 K": -18}, "c": {"300 K": -61, "600 K": -66, "900 K": -70}}, "undoped_conductivity_over_relaxation_time_1e18_per_ohm_m_s": {"300 K": 20, "600 K": 25, "900 K": 31}, "undoped_conductivity_over_relaxation_time_by_axis_1e18_per_ohm_m_s": {"a": {"300 K": 24, "600 K": 30, "900 K": 37}, "c": {"300 K": 12, "600 K": 16, "900 K": 20}}, "undoped_carriers_of_each_sign_per_cm3": {"300 K": 1.4e+20, "600 K": 2.3e+20, "900 K": 3.3e+20}, "fermi_level_below_the_valence_band_top_eV": {"300 K": [0.09, 0.09, 0.1, 0.22], "600 K": [0.07, 0.08, 0.09, 0.21], "900 K": [0.06, 0.06, 0.08, 0.21]}, "conductivity_mass_in_electron_masses": {"300 K": [0.57, 0.58, 0.6, 0.94], "600 K": [0.74, 0.74, 0.76, 0.95], "900 K": [0.85, 0.85, 0.86, 0.97]}, "seebeck_mass_in_electron_masses": {"300 K": [1.4, 1.5, 1.5, 1.5], "600 K": [1.5, 1.5, 1.6, 1.6], "900 K": [1.6, 1.6, 1.6, 1.6]}, "highest_power_factor_over_relaxation_time_1e10_W_per_m_K2_s": {"300 K": 5.3, "600 K": 12, "900 K": 14}, "doping_at_that_power_factor_per_cm3": {"300 K": 1e+21, "600 K": 1e+21, "900 K": 1e+21}, "seebeck_coefficient_at_that_power_factor_microvolt_per_K": {"300 K": 42, "600 K": 61, "900 K": 61}, "overlap_of_these_bands_eV": 0.13}, "ground_state": {"method": "r²SCAN", "program": "dft", "energy_above_hull_meV_per_atom": 92, "magnetic_order": "none"}, "notes_on_the_results": {"notes": ["The undoped crystal's own electrons and holes change the coefficient by 10 μV/K or more up to 10²⁰ per cm³ at 300 K, up to 10²¹ at 600 K and up to 10²¹ at 900 K, and the second set's often at heavier doping and lower temperature too. Those values, of which some even have their sign reversed, hang on the overlap, and on giving electrons and holes the same relaxation time. r²SCAN can close a real gap. HSE06 gives these bands no gap.", "The bands have an overlap of 0.13 eV, against an overlap of 0.17 eV without spin–orbit coupling. A narrow gap or an overlap can change much with the method, and these results with it.", "Within 0.3 eV of their top, the valence bands have maxima at Γ (one valley), at a point near k = (0, 0, 0.3) (2 valleys, in one spin–orbit branch, 0.06 eV lower) and at a point near k = (0, 0, 0.3) (2 valleys, 0.13 eV lower). Here k is in the reciprocal axes of the conventional cell. Valleys with a barrier of under 15 meV between them count as one. Where the coupling parts the spins, a valley that is named for a point may lie beside it.", "If the real crystal has a gap, even HSE06 may leave it too narrow or closed, since the structure was relaxed without one, which can move the bonds that set it.", "The undoped values hang on the overlap, and the coefficient above all on the assumption that electrons and holes have the same relaxation time.", "The highest power factor is sought among the dopings of 10¹⁷ to 10²¹ per cm³ that give the coefficient the carriers' own sign, and leave the Fermi level within 0.5 eV of the overlap. At 300, 600 and 900 K it is still rising at one of those limits. At 300, 600 and 900 K its coefficient is under 100 μV/K in size, so the carriers' own conduction of heat would leave a poor thermoelectric.", "The remaining notes are on the crystal's structure and ground state.", "The crystal lies 92 meV per atom above another structure of this formula, a measured one (COD 1563485) in space group I-42d."]}, "run_times": {"this_property": ["r²SCAN+SOC single point with band energies, 4 runs (4 atoms, 756 k-points): from 14 s (bands at 268 k-points) to 43 s (bands at 256 k-points) on 16 vCPUs, summing to 1.7 min.", "BoltzTraP2, band interpolation and Boltzmann transport (4 atoms, 8 bands, 723 irreducible k-points): 31 s on 4 vCPUs (Intel Xeon).", "BoltzTraP2, band interpolation and search for valleys (4 atoms, 8 bands, 723 irreducible k-points): 31 s on 4 vCPUs (Intel Xeon).", "Together these used 31 vCPU-minutes."]}}